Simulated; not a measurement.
{"formula": "Ta2O5", "space_group": "Pmma", "property": "refractive index and optical absorption", "method": {"name": "r²SCAN by independent particles, moved to HSE06's gap, without excitons, local fields, phonons or spin–orbit coupling", "program": "dft", "known_error": "In our tests on 54 crystals with direct gaps over 1.2 eV, it missed the refractive index measured below the gap by 3% on average, while Abbe numbers were about a quarter too high, and absorption near the edge was often only half the measured."}, "notes": ["The onsets share the error of HSE06's gap. In our tests on 25 oxides of early transition metals to which it gave 2 to 4 eV, HSE06 missed the measured gap, mostly an edge of absorption, by 0.4 eV on average, and was usually too wide.", "The remaining notes are on the crystal's structure and ground state.", "The gap in r²SCAN is typically 20 to 30% too narrow, by our tests."], "caution": "The crystal's structure or ground state is in some doubt; see the notes after the results.", "values": {"refractive_index_at_long_wavelengths": 2.2, "electronic_permittivity": 4.85, "refractive_index_at_589_nm": 2.27, "refractive_index_at_589_nm_by_polarisation": {"along a": 2.11, "along b": 2.48, "along c": 2.22}, "birefringence_at_long_wavelengths": 0.315, "birefringence_at_589_nm": 0.368, "abbe_number": 24, "onset_of_direct_absorption_at_1_per_μm_eV": 4.32, "onset_above_band_gap_eV": 0.82, "onset_of_direct_absorption_at_10_per_μm_eV": 4.67, "direct_absorption_at_589_nm_per_μm": 0, "efficiency_of_an_ideal_solar_cell_0.5_μm_thick_by_direct_absorption_percent": 0.0}, "measured": ["Measured on Ta2O5 (phase not stated): electronic permittivity 4.84 (from refractive index squared).", "Measured on Ta2O5 (phase not stated): electronic permittivity 4.84 (refractive index squared).", "Measured on Ta2O5 (phase not stated): refractive index 2.28 (at 400 nm).", "Measured on Ta2O5 (phase not stated): refractive index 2.24 (single crystal, at 514.5 nm).", "Measured on Ta2O5 (phase not stated): refractive index 2.27 (at 488 nm)."], "structure": {"cell": {"a": 7.337, "b": 3.841, "c": 6.178}, "sites": [["Ta", "2a", 0, 0, 0], ["Ta", "2e", 0.25, 0, 0.4677], ["O", "2b", 0, 0.5, 0], ["O", "2e", 0.25, 0, 0.1238], ["O", "2f", 0.25, 0.5, 0.4335], ["O", "4i", 0.0644, 0, 0.6871]], "relaxed_in": "r²SCAN", "starting_structure": "a calculated one from the Materials Project"}, "ground_state": {"method": "r²SCAN", "program": "dft", "energy_above_hull_meV_per_atom": 43, "magnetic_order": "none"}, "notes_on_the_results": {"notes": ["Every transition is moved up by 0.95 eV, which makes the least direct gap 4.12 eV, as in HSE06. The band gap in HSE06 is 3.50 eV, and without phonons nothing is absorbed between the two.", "The transition across r²SCAN's least direct gap, at Γ, is forbidden or nearly so: its Kane energy 2|p|²/m is under 0.01 eV. The first transition at that point whose mean Kane energy is 1 eV or more lies 0.18 eV higher.", "Some polarisation reaches 1 per μm at 4.29 eV, and at 4.64 eV all of them do, a spread of 0.35 eV. By axis, it is first reached at 4.64 eV along a, 4.29 eV along b and 4.60 eV along c.", "Up to 11 eV, the mean ε₂, smoothed, has peaks of 7.8 at 6.6 eV and 3.6 at 8.8 eV.", "The remaining notes are on the crystal's structure and ground state.", "The crystal lies 43 meV per atom above another structure of this formula, one built by analogy with a form of Nb₂O₅, in space group C2/c.", "Another structure of this formula, one from the Materials Project in space group C2/m, lies 29 meV per atom below the crystal."]}, "run_times": {"this_property": ["HSE06 single point with band energies (14 atoms, 72 k-points, bands at 4 k-points): 17 s on 16 vCPUs (AMD EPYC).", "r²SCAN single point with independent-particle optics, 2 runs (14 atoms, 108 k-points): 12 s (1 k-point for the optics, 42 empty bands) and 2.7 min (60 empty bands) on 4 vCPUs (AMD EPYC).", "Together these used 16 vCPU-minutes."]}}